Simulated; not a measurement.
{"formula": "RbNaS", "space_group": "P4/nmm", "property": "Seebeck coefficient against doping and temperature", "of": {"carriers": "holes"}, "method": {"name": "Boltzmann equation at a constant relaxation time, on r²SCAN's bands with spin–orbit coupling and without rVV10", "program": "The DFT code and BoltzTraP2 26.3.1", "known_error": "In our only tests with gaps over 1 eV in r²SCAN, on three oxides and TiCoSb, whose gaps reach 2.2 eV, it fell short of all 14 measured coefficients, typically by a third."}, "notes": ["BoltzTraP2 interpolated the bands from 82 k-points that symmetry leaves distinct, and misses further points near the edges by about 3 meV.", "Each mass is that of one parabolic band with as many holes and the same conductivity or Seebeck coefficient.", "The values without an axis are for grains of all orientations side by side.", "While one sign of carrier conducts, the coefficient depends on how the relaxation time changes with energy, and not on its length. The second set of values has scattering in proportion to the density of states, which in doped crystals missed measurements by more, nearly always falling short, and sometimes had the wrong sign.", "Doping only moves the Fermi level in the static crystal's bands, which is crude at 10²¹ per cm³. Phonon drag and polarons are left out, and whether the crystal can be so doped or so heated isn't calculated.", "The remaining notes are on the crystal's structure and ground state.", "The gap in r²SCAN+rVV10 is typically 20 to 30% too narrow, by our tests."], "caution": "Some of these results are doubtful; see the notes after them.", "structure": {"origin_choice": 2, "cell": {"a": 4.664, "c": 7.508}, "sites": [["Rb", "2c", 0.25, 0.25, 0.3509], ["Na", "2a", 0.75, 0.25, 0], ["S", "2c", 0.25, 0.25, 0.7943]], "relaxed_in": "r²SCAN+rVV10", "starting_structure": "a measured one from the Crystallography Open Database"}, "values": {"net_doping_per_cm3": [1e+18, 1e+19, 1e+20, 1e+21], "seebeck_coefficient_microvolt_per_K": {"300 K": [623, 427, 244, 100], "600 K": [761, 563, 368, 194], "900 K": [838, 639, 442, 254]}, "seebeck_coefficient_with_scattering_by_density_of_states_microvolt_per_K": {"300 K": [518, 322, 143, 29], "600 K": [650, 452, 259, 92], "900 K": [732, 534, 337, 155]}, "seebeck_coefficient_by_axis_microvolt_per_K": {"a": {"300 K": [628, 431, 248, 105], "600 K": [767, 569, 374, 199], "900 K": [840, 642, 445, 256]}, "c": {"300 K": [593, 396, 205, 37], "600 K": [700, 502, 306, 133], "900 K": [795, 597, 401, 222]}}, "conductivity_over_relaxation_time_1e18_per_ohm_m_s": {"300 K": [0.011, 0.11, 1.1, 8.3], "600 K": [0.0075, 0.074, 0.73, 6.3], "900 K": [0.0055, 0.055, 0.54, 5.0]}, "conductivity_over_relaxation_time_by_axis_1e18_per_ohm_m_s": {"a": {"300 K": [0.015, 0.15, 1.4, 12], "600 K": [0.01, 0.1, 1.0, 8.8], "900 K": [0.0077, 0.077, 0.77, 7.1]}, "c": {"300 K": [0.0041, 0.041, 0.37, 1.8], "600 K": [0.0018, 0.018, 0.17, 1.2], "900 K": [0.001, 0.01, 0.1, 0.84]}}, "fermi_level_below_the_valence_band_top_eV": {"300 K": [-0.12, -0.06, 0.01, 0.1], "600 K": [-0.32, -0.2, -0.08, 0.06], "900 K": [-0.55, -0.37, -0.19, -0.01]}, "conductivity_mass_in_electron_masses": {"300 K": [2.5, 2.5, 2.6, 3.4], "600 K": [3.8, 3.8, 3.9, 4.5], "900 K": [5.1, 5.1, 5.2, 5.6]}, "seebeck_mass_in_electron_masses": {"300 K": [2.7, 2.8, 3.0, 3.6], "600 K": [4.0, 4.0, 4.1, 4.6], "900 K": [4.8, 4.8, 4.8, 5.1]}, "highest_power_factor_over_relaxation_time_1e10_W_per_m_K2_s": {"300 K": 9.1, "600 K": 24, "900 K": 33}, "doping_at_that_power_factor_per_cm3": {"300 K": 5e+20, "600 K": 1e+21, "900 K": 1e+21}, "seebeck_coefficient_at_that_power_factor_microvolt_per_K": {"300 K": 137, "600 K": 194, "900 K": 254}, "gap_of_these_bands_eV": 3.02}, "ground_state": {"method": "r²SCAN+rVV10", "program": "dft", "energy_above_hull_meV_per_atom": 0, "magnetic_order": "none"}, "notes_on_the_results": {"notes": ["The bands have a gap of 3.02 eV, against a gap of 3.05 eV without spin–orbit coupling.", "Within 0.3 eV of their top, the valence bands have maxima at Z (one valley), at Z (one valley, 0.06 eV lower) and at a point near k = (0.06, 0.06, 0) (one valley, 0.24 eV lower). Here k is in the reciprocal axes of the conventional cell. Valleys with a barrier of under 15 meV between them count as one.", "The highest power factor is sought among the dopings of 10¹⁷ to 10²¹ per cm³ that give the coefficient the carriers' own sign, and leave the Fermi level within 0.5 eV of the gap. At 600 and 900 K it is still rising at one of those limits.", "The remaining notes are on the crystal's structure and ground state.", "Learned potentials relaxed some other structures of this formula and put them higher, and DFT didn't calculate them, so one may still be lower."]}, "run_times": {"this_property": ["r²SCAN single point, 2 runs (6 atoms): 6 s (75 k-points) and 9 s (256 k-points) on 4 vCPUs (AMD EPYC).", "r²SCAN single point with band energies, 3 runs (6 atoms, 75 k-points): from 4 s (bands at 5 k-points) to 10 s (bands at 63 k-points) on 4 vCPUs (AMD EPYC), summing to 22 s.", "r²SCAN+SOC single point with band energies, 2 runs (6 atoms, 75 k-points): 9 s (bands at 52 k-points) and 11 s (bands at 39 k-points) on 16 vCPUs (Intel Xeon).", "r²SCAN+SOC single point with band energies (6 atoms, 75 k-points, bands at 19 k-points): 6 s on 4 vCPUs (AMD EPYC).", "BoltzTraP2, band interpolation and Boltzmann transport (6 atoms, 8 bands, 82 irreducible k-points): 4 s on 4 vCPUs (AMD EPYC).", "BoltzTraP2, band interpolation and search for valleys (6 atoms, 8 bands, 82 irreducible k-points): 2 s on 4 vCPUs (AMD EPYC).", "Together these used 8.6 vCPU-minutes."]}}